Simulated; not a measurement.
{"formula": "LaGeS3", "space_group": "P2_1/c", "property": "surface energy and band edges", "of": {"face": "(1 0 -2)", "termination": "S, with La at 0.59 Å beneath it as cut"}, "method": {"name": "r²SCAN on a slab, with HSE06 for the band edges that are marked so", "program": "dft", "known_error": "In our tests on ten faces, ionisation energies were on average 0.4 eV off in HSE06 and 0.8 in r²SCAN, and up to 1.1 and 1.7 too low (MgO), and seven faces' affinities 0.3 and 0.4 eV off on average, and up to 0.9 and 1.2; the surface energy is untested."}, "notes": ["The cut breaks 8.9 La–S (3.06 to 3.07 Å) bonds per nm², for the two new faces together.", "The slab is bare and stoichiometric. A learned potential (PET-OMat) chose its cut and starting positions, from which r²SCAN relaxed it, with its middle held. A reconstruction may have been missed.", "The remaining notes are on the crystal's structure and ground state.", "The gap in r²SCAN is typically 20 to 30% too narrow, by our tests."], "values": {"surface_energy_J_per_m2": 0.39, "ionisation_energy_eV": 5.24, "electron_affinity_eV": 2.94, "ionisation_energy_hse06_eV": 5.56, "electron_affinity_hse06_eV": 2.66, "gap_at_face_eV": 2.31, "tensile_surface_stress_averaged_over_directions_N_per_m": -0.1, "outer_atoms_move_out_from_slab_middle_A": {"S": -0.02}}, "structure": {"cell": {"a": 6.782, "b": 7.669, "c": 11.247, "beta": 124.44}, "sites": [["La", "4e", 0.2139, 0.1254, 0.2528], ["Ge", "4e", 0.1502, 0.604, 0.0711], ["S", "4e", 0.0697, 0.1801, 0.9298], ["S", "4e", 0.2921, 0.6878, 0.9452], ["S", "4e", 0.4193, 0.0198, 0.777]], "relaxed_in": "r²SCAN", "starting_structure": "a calculated one from the Alexandria database", "slab": {"atoms": 60, "thickness_A": 16.1, "surface_cell": {"a": 7.67, "b": 11.74, "gamma": 90.0}}}, "ground_state": {"method": "r²SCAN", "program": "dft", "energy_above_hull_meV_per_atom": 21, "magnetic_order": "none"}, "run_times": {"this_property": ["The learned potential PET-OMat, first guess at the structure, which DFT may not use (20 atoms): 13 s on 4 vCPUs (AMD EPYC).", "The learned potential PET-OMat, screening and relaxations of candidate slabs, 3 runs (at most 128 atoms): from 72 s (1 face) to 6.5 min (15 faces) on 16 vCPUs, summing to 9.5 min.", "r²SCAN relaxation in a fixed cell, 7 runs (cell with vacuum): from 17 s (40 atoms, 6 k-points, 6 steps) to 1.7 min (60 atoms, 30 k-points, 5 steps) on 16 vCPUs, summing to 4.5 min.", "r²SCAN single point, 8 runs: from 22 s (40 atoms, 9 k-points, cell with vacuum) to 3.1 min (60 atoms, 64 k-points, cell with vacuum) on 16 vCPUs, summing to 6.5 min.", "r²SCAN single point, 4 runs: from 28 s (20 atoms, 30 k-points) to 60 s (40 atoms, 4 k-points, cell with vacuum) on 4 vCPUs (Intel Xeon), summing to 3.0 min.", "r²SCAN single point with band energies, 2 runs (60 atoms, cell with vacuum): 34 s (6 k-points, bands at 14 k-points) and 2.0 min (9 k-points, bands at 17 k-points) on 16 vCPUs.", "r²SCAN single point with band energies, 2 runs (20 atoms, bands at 1 k-point): 25 s (18 k-points) and 31 s (24 k-points) on 4 vCPUs (Intel Xeon).", "HSE06 single point with band energies (20 atoms, 24 k-points, bands at 1 k-point): 19 s on 32 vCPUs (Intel Xeon).", "HSE06 single point, 3 runs (40 atoms, cell with vacuum): from 30 s to 1.8 min (both of those: 4 k-points) on 16 vCPUs, summing to 3.4 min.", "Together these used 7.5 vCPU-hours.", "These runs were for 3 cuts of its faces together."]}}